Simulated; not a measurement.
{"formula": "Mn2Se3S", "space_group": "Pm", "property": "one free layer's structure and bands, and the energy to peel it off the crystal", "method": {"name": "r²SCAN+rVV10, with HSE06 for the gap that is marked so", "program": "dft", "known_error": "Layers with moments or a Hubbard U are all but untested against measurement, and in our tests of r²SCAN+rVV10 on others its exfoliation energies lay within the wide scatter of measurements for three crystals and 35% under the one measurement for a fourth, the gaps of 11 monolayers were on average a fifth narrower than tunnelling spectra give on a substrate (which itself narrows them), and the ionisation energies of three dichalcogenides were within 0.15 eV of the usual values on a substrate, so that with the narrow gaps their affinities came out 0.4 to 0.6 eV too large, while wide-gap BN's ionisation energy was 1.5 eV too small. Those tests were all without HSE06."}, "notes": ["Those differ slightly, which adds to the error of any difference between the runs, and can by itself fail a check.", "X lies along the layer's a, and Y along its b.", "The layer is polar, so its ionisation energies and affinities are for its lower face and then its upper one, by the heights in its structure.", "The layer's values leave out spin–orbit coupling.", "The free layer keeps the order of spins that it has within the crystal, and no other was tried.", "The shortest contact between the crystal's layers is Se–Se.", "The layer was relaxed with about 14 Å of vacuum between its images, keeping its symmetry, and wasn't tested for distortions or unstable vibrations. Its cell is converged to about 0.3% by its stress, with any steps made between relaxations in fixed cells.", "The space group and the ground state are the bulk crystal's, as are the sizes of the errors in the later notes, though their warnings about the method hold for the layer too.", "The remaining notes are on the crystal's structure and ground state.", "Without a U, r²SCAN+rVV10 can turn an insulating sulfide or selenide with moments into a metal, as r²SCAN did GaV₄S₈ in our tests, though most such metals had no gap in HSE06 either.", "r²SCAN+rVV10 can give a metal moments that are too large, or that the real one lacks, and can choose the wrong order.", "r²SCAN's large moments on Mn made several metals' volumes over 5% too large in our tests."], "caution": "Some of these results are doubtful; see the notes after them.", "values": {"exfoliation_energy_meV_per_Å2": 20.3, "exfoliation_energy_meV_per_atom": 72, "layer_band_gap_eV": 0.1, "layer_gap_is_direct": false, "layer_least_direct_gap_within_one_spin_eV": 0.5, "layer_valence_top_at": "Γ", "layer_conduction_bottom_at": "X", "layer_band_gap_hse06_eV": 0.06, "layer_ionisation_energy_eV": [5.21, 5.44], "layer_electron_affinity_eV": [5.11, 5.35], "layer_step_in_vacuum_level_eV": 0.23, "layer_magnetic_order": "ferromagnetic", "layer_net_moment_μB_per_formula_unit": 6.0, "layer_thickness_between_outermost_nuclei_Å": 2.86, "layer_strain_when_freed_percent": {"least": -1.0, "greatest": -0.9}, "layer_spacing_in_the_crystal_Å": 5.66, "shortest_contact_between_layers_Å": 3.47}, "structure": {"free_layer": {"layer_group_in_its_standard_setting": "pm11", "cell": {"a": 3.483, "b": 6.037, "gamma": 90.0}, "columns": ["element", "x", "y", "height_Å", "moment_within_its_sphere_μB"], "atoms": [["Mn", 0.5, 0.5925, 0.023, 3.1], ["Mn", 0.0, 0.0819, 0.03, 3.12], ["Se", 0.0, 0.7525, -1.432, -0.12], ["Se", 0.5, 0.2553, -1.375, -0.15], ["Se", 0.0, 0.4208, 1.432, -0.13], ["S", 0.5, 0.92, 1.273, -0.08]], "relaxed_in": "r²SCAN+rVV10"}, "bulk_crystal": {"cell": {"a": 6.096, "b": 3.516, "c": 5.659, "beta": 89.89}, "sites": [["Mn", "1a", 0, 0, 0], ["Mn", "1b", 0.4875, 0.5, 0.0035], ["Se", "1a", 0.3278, 0, 0.2588], ["Se", "1a", 0.6595, 0, 0.7569], ["Se", "1b", 0.8257, 0.5, 0.2458], ["S", "1b", 0.1624, 0.5, 0.7825]], "relaxed_in": "r²SCAN+rVV10", "starting_structure": "a calculated one from the Open Quantum Materials Database"}}, "ground_state": {"method": "r²SCAN+rVV10", "program": "dft", "energy_above_hull_meV_per_atom": 4, "magnetic_order": "ferromagnetic"}, "notes_on_the_results": {"notes": ["Where the edges lie is less sure than the gap, since other valleys may come close.", "In HSE06, by the DFT code, at the same positions and without spin–orbit coupling or a dipole correction, the layer's gap is 0.06 eV. The crystal's gap in HSE06 is zero.", "r²SCAN can give a metal moments that the real one lacks, so the layer's may be false, and so may the gap that it has with them."]}, "run_times": {"this_property": ["r²SCAN+rVV10 single point, 10 runs (6 atoms, spin-polarised): from 24 s (144 k-points, cell with vacuum) to 1.7 min (1,728 k-points) on 16 vCPUs (AMD EPYC), summing to 11 min.", "r²SCAN+rVV10 single point (6 atoms, 45 k-points, spin-polarised, cell with vacuum): 27 s on 4 vCPUs (AMD EPYC).", "r²SCAN+rVV10 relaxation in a fixed cell, 4 runs (6 atoms, 144 k-points, spin-polarised, cell with vacuum, 4 steps): 22 to 26 s each on 16 vCPUs (AMD EPYC), summing to 94 s.", "r²SCAN+rVV10 single point with band energies, 2 runs (6 atoms, 45 k-points, spin-polarised, cell with vacuum): 30 s (bands at 55 k-points) and 32 s (bands at 115 k-points) on 16 vCPUs (AMD EPYC).", "HSE06 single point with band energies, 6 runs (6 atoms, 18 k-points, spin-polarised, cell with vacuum): from 49 s to 80 s (both of those: bands at 11 k-points) on 16 vCPUs (AMD EPYC), summing to 7.0 min.", "PBEsol+U single point, 12 runs (6 atoms, spin-polarised): from 8 s (24 k-points) to 15 s (15 k-points, cell with vacuum) on 4 vCPUs (AMD EPYC), summing to 2.1 min.", "PBEsol+U search for the lowest filling of the orbitals, 2 runs (6 atoms, spin-polarised, light settings): 44 s (15 k-points, cell with vacuum) and 48 s (24 k-points) on 4 vCPUs (AMD EPYC).", "HSE06 single point with band energies, 3 runs (6 atoms, spin-polarised): from 3.4 min to 4.4 min (both of those: 128 k-points, bands at 6 k-points) on 16 vCPUs (AMD EPYC), summing to 12 min.", "Together these used 8.9 vCPU-hours."]}}